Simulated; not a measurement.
{"formula": "YbAl2", "space_group": "Fd-3m", "property": "an error bar on a formation energy", "method": {"name": "BEEF-vdW's ensemble, starting from the crystal as relaxed in r²SCAN", "program": "VASP 6.6.1", "settings": {"compare": "elements"}, "run_in": "BEEF-vdW", "as_run": ["Energies in BEEF-vdW, by VASP. Each spread is one standard deviation over its ensemble of functionals, with the structures and densities held.", "The crystal was relaxed again in BEEF-vdW, without spin, as its ground state had no moments, and its volume grew by 2.0%."], "by_quantity": ["formation energy: BEEF-vdW, with its ensemble's spread"], "in_general": "The crystal, its elements and competing phases are relaxed in BEEF-vdW, which has an ensemble of variants (Wellendorff et al., 2012). All variants are GGAs with the same dispersion, so their spread misses shared errors. Of our 124 nonmagnetic compounds, 65% had a measured enthalpy within one spread. BEEF-vdW's formation enthalpies averaged 0.18 eV per atom too shallow for insulators, 0.12 for carbides, nitrides and borides, and about right for intermetallics. VASP gives the energies, their parts, forces and stresses, and ASE makes the ensemble's members from the parts. Our own scripts step the structures to their minima, take differences between phases, and work out the members' spread and shares."}, "notes": ["Energies in BEEF-vdW, by VASP. Each spread is one standard deviation over its ensemble of functionals, with the structures and densities held.", "It wasn't set against any competing phase."], "structure": {"origin_choice": 2, "cell": {"a": 7.826}, "sites": [["Yb", "8a", 0.125, 0.125, 0.125], ["Al", "16d", 0.5, 0.5, 0.5]], "relaxed_in": "r²SCAN", "starting_structure": "a calculated one from the Materials Project"}, "values": {"formation_energy_in_BEEF-vdW_in_eV_per_atom": -0.4, "spread_of_the_formation_energy_over_BEEF-vdW's_ensemble_in_eV_per_atom": 0.054}, "notes_on_the_results": {"notes": ["The crystal was relaxed again in BEEF-vdW, without spin, as its ground state had no moments, and its volume grew by 2.0%.", "Formation energy: −0.400 eV per atom, with a spread of 0.054, from fcc Yb (space group Fm-3m) and fcc Al (space group Fm-3m)."], "on_the_method": {"uncertainty_of_the_calculation": {"formation energy": "0.05 eV per atom"}}}, "run_times": {"this_calculation": ["VASP, BEEF-vdW single point, 2 runs (6 atoms): 35 s (4×4×4 k-mesh, light settings) and 65 s (7×7×7 k-mesh) on 16 vCPUs.", "The learned potential PET-OMat, finite-difference Hessian to precondition DFT's relaxation (6 atoms): 11 s on 4 vCPUs (AMD EPYC).", "VASP, BEEF-vdW relaxation (6 atoms, 6×6×6 k-mesh, 2 steps): 72 s on 16 vCPUs (AMD EPYC).", "VASP, BEEF-vdW single point with its error ensemble, 3 runs: from 16 s (1 atom, 19×19×19 k-mesh) to 65 s (6 atoms, 7×7×7 k-mesh) on 16 vCPUs (AMD EPYC), summing to 1.9 min.", "Together these used 77 vCPU-minutes."]}}